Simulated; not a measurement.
{"material": "amorphous Ge₀.₉Be₀.₁O₁.₉ on 4H-SiC", "family": "amorphous insulators on GaN and silicon carbide", "design": {"channel": "4H-SiC", "host": "Ge", "guest": "Be", "share": 0.1, "nitrogen": 0}, "what": "one periodic stack of amorphous Ge₀.₉Be₀.₁O₁.₉ and 4H-SiC(0001), with two interfaces", "formula": "Be4C120Ge34H24O84Si120", "method": "Quenched from the melt with the learned potential PET-MAD, and partly relaxed in r²SCAN with the channel's inner planes held. The barriers use this stack's line-up, HSE06 edges for the channel, and dielectric-dependent PBE0 edges for the vibrating glass. The channel is two mirrored halves, whose backs are capped with hydrogen and face each other across a gap.", "check_against_measurements": {"summary": "Barriers for holes were compared with 18 photoemission values from three groups, mostly of simple oxides on GaN. A change of insulator within one group's values was 0.63 eV off, against 1.03 eV for predicting no change, but among the metal oxides alone it was hardly better than predicting no change. Barriers for electrons failed the same check (1.6 eV off, no better than no change), and oxynitrides, the interface's own dipole and the other properties are unchecked.", "properties": {"barrier for holes": {"bar": "missed, with an error in a change of 0.63 eV, where 0.5 was allowed and predicting no change gives 1.03", "least_change_taken_as_resolved": "0.65 eV"}}, "failed": {"barrier for electrons": "an error in a change of 1.63 eV, against a bar of 0.50 and 1.60 for predicting no change"}}, "known_limit": "Against 12 measured cases on GaN and SiC, ten of this method's conduction edges were within about 0.8 eV, as often high as low. MgO's was about 3 eV too low, and that of an oxide of Al and Ti 1.5 eV too high. So a change in the barrier for electrons between insulators was no better than predicting none.", "caveats": ["By our own rule, a cell is partly crystallised if its cations' strongest Bragg peak is over half a perfect crystal's. Glassy ones have 0.15 to 0.4 of it, and some lie between.", "The hybrid's gaps of these glasses can miss those of real films by about 2 eV either way. Silica's is 9.9 eV against a measured 8.9 (Afanas'ev and Stesmans, 2000), and MgO's barriers on GaN are 2.3 eV for holes and 0.1 for electrons, against a measured 1.2 and 2.8 (Supardan and colleagues, 2019)."], "quench_ps": 13.8, "partly_crystallised": false, "strongest_bragg_peak_of_the_cations": 0.253, "barriers_ev": {"electrons": -0.362, "holes": 3.974}, "r2scan_gap_at_one_k_point_ev": 1.162, "largest_force_left_ev_angstrom": 0.259, "structure_from_learned_potential": {"lattice_angstrom": [[9.228, 5.328, 0.0], [-9.228, 5.328, 0.0], [0.0, 0.0, 46.644]], "sites_fractional": [["Si", 0.0007, 0.5033, 0.5866], ["Si", 0.1659, 0.8317, 0.5877], ["Si", 0.0067, 0.0048, 0.5881], ["Si", 0.1629, 0.3357, 0.5875], ["Si", 0.3315, 0.6703, 0.5887], ["Si", 0.333, 0.1717, 0.5872], ["Si", 0.5012, 0.5019, 0.587], ["Si", 0.6648, 0.8318, 0.5876], ["Si", 0.5087, 0.0121, 0.5891], ["Si", 0.6664, 0.3387, 0.587], ["Si", 0.8331, 0.6723, 0.5879], ["Si", 0.8373, 0.1711, 0.5866], ["C", 0.1674, 0.6679, 0.5731], ["C", 0.3349, 0.0033, 0.5756], ["C", 0.168, 0.1715, 0.5735], ["C", 0.3339, 0.5033, 0.5753], ["C", 0.5001, 0.8382, 0.5754], ["C", 0.4993, 0.3355, 0.5735], ["C", 0.6659, 0.6674, 0.5732], ["C", 0.8349, 0.0004, 0.575], ["C", 0.6714, 0.1737, 0.5736], ["C", 0.8342, 0.505, 0.5744], ["C", 0.0013, 0.836, 0.5743], ["C", 0.0005, 0.3374, 0.573], ["Si", 0.1669, 0.6668, 0.5334], ["Si", 0.3336, 0.0004, 0.5343], ["Si", 0.1667, 0.1673, 0.5335], ["Si", 0.3334, 0.5007, 0.5341], ["Si", 0.4997, 0.8343, 0.5344], ["Si", 0.4996, 0.3336, 0.5333], ["Si", 0.6665, 0.6666, 0.5333], ["Si", 0.8336, 0.9996, 0.5341], ["Si", 0.6673, 0.1677, 0.5336], ["Si", 0.8336, 0.501, 0.5338], ["Si", 0.0001, 0.8337, 0.5339], ["Si", 0.0001, 0.3341, 0.5332], ["C", 0.1667, 0.5, 0.5202], ["C", 0.3333, 0.8333, 0.5202], ["C", 0.1667, 1.0, 0.5202], ["C", 0.3333, 0.3333, 0.5202], ["C", 0.5, 0.6667, 0.5202], ["C", 0.5, 0.1667, 0.5202], ["C", 0.6667, 0.5, 0.5202], ["C", 0.8333, 0.8333, 0.5202], ["C", 0.6667, 1.0, 0.5202], ["C", 0.8333, 0.3333, 0.5202], ["C", 0.0, 0.6667, 0.5202], ["C", 0.0, 0.1667, 0.5202], ["Si", 0.1667, 0.5, 0.4796], ["Si", 0.3333, 0.8333, 0.4796], ["Si", 0.1667, 1.0, 0.4796], ["Si", 0.3333, 0.3333, 0.4796], ["Si", 0.5, 0.6667, 0.4796], ["Si", 0.5, 0.1667, 0.4796], ["Si", 0.6667, 0.5, 0.4796], ["Si", 0.8333, 0.8333, 0.4796], ["Si", 0.6667, 1.0, 0.4796], ["Si", 0.8333, 0.3333, 0.4796], ["Si", 0.0, 0.6667, 0.4796], ["Si", 0.0, 0.1667, 0.4796], ["C", 0.1667, 0.6667, 0.466], ["C", 0.3333, 0.0, 0.466], ["C", 0.1667, 0.1667, 0.466], ["C", 0.3333, 0.5, 0.466], ["C", 0.5, 0.8333, 0.466], ["C", 0.5, 0.3333, 0.466], ["C", 0.6667, 0.6667, 0.466], ["C", 0.8333, 0.0, 0.466], ["C", 0.6667, 0.1667, 0.466], ["C", 0.8333, 0.5, 0.466], ["C", 0.0, 0.8333, 0.466], ["C", 0.0, 0.3333, 0.466], ["Si", 0.1667, 0.6667, 0.4256], ["Si", 0.3333, 0.0, 0.4256], ["Si", 0.1667, 0.1667, 0.4256], ["Si", 0.3333, 0.5, 0.4256], ["Si", 0.5, 0.8333, 0.4256], ["Si", 0.5, 0.3333, 0.4256], ["Si", 0.6667, 0.6667, 0.4256], ["Si", 0.8333, 0.0, 0.4256], ["Si", 0.6667, 0.1667, 0.4256], ["Si", 0.8333, 0.5, 0.4256], ["Si", 0.0, 0.8333, 0.4256], ["Si", 0.0, 0.3333, 0.4256], ["C", 1.0, 0.5, 0.4122], ["C", 0.1667, 0.8333, 0.4122], ["C", 0.0, 0.0, 0.4122], ["C", 0.1667, 0.3333, 0.4122], ["C", 0.3333, 0.6667, 0.4122], ["C", 0.3333, 0.1667, 0.4122], ["C", 0.5, 0.5, 0.4122], ["C", 0.6667, 0.8333, 0.4122], ["C", 0.5, 1.0, 0.4122], ["C", 0.6667, 0.3333, 0.4122], ["C", 0.8333, 0.6667, 0.4122], ["C", 0.8333, 0.1667, 0.4122], ["Si", 1.0, 0.5, 0.3716], ["Si", 0.1667, 0.8333, 0.3716], ["Si", 0.0, 0.0, 0.3716], ["Si", 0.1667, 0.3333, 0.3716], ["Si", 0.3333, 0.6667, 0.3716], ["Si", 0.3333, 0.1667, 0.3716], ["Si", 0.5, 0.5, 0.3716], ["Si", 0.6667, 0.8333, 0.3716], ["Si", 0.5, 1.0, 0.3716], ["Si", 0.6667, 0.3333, 0.3716], ["Si", 0.8333, 0.6667, 0.3716], ["Si", 0.8333, 0.1667, 0.3716], ["C", 0.1667, 0.6667, 0.3581], ["C", 0.3333, 0.0, 0.3581], ["C", 0.1667, 0.1667, 0.3581], ["C", 0.3333, 0.5, 0.3581], ["C", 0.5, 0.8333, 0.3581], ["C", 0.5, 0.3333, 0.3581], ["C", 0.6667, 0.6667, 0.3581], ["C", 0.8333, 0.0, 0.3581], ["C", 0.6667, 0.1667, 0.3581], ["C", 0.8333, 0.5, 0.3581], ["C", 0.0, 0.8333, 0.3581], ["C", 0.0, 0.3333, 0.3581], ["H", 0.1667, 0.6667, 0.3351], ["H", 0.3333, 0.0, 0.3351], ["H", 0.1667, 0.1667, 0.3351], ["H", 0.3333, 0.5, 0.3351], ["H", 0.5, 0.8333, 0.3351], ["H", 0.5, 0.3333, 0.3351], ["H", 0.6667, 0.6667, 0.3351], ["H", 0.8333, 0.0, 0.3351], ["H", 0.6667, 0.1667, 0.3351], ["H", 0.8333, 0.5, 0.3351], ["H", 0.0, 0.8333, 0.3351], ["H", 0.0, 0.3333, 0.3351], ["Si", 0.0042, 0.5082, 0.9986], ["Si", 0.1776, 0.8399, 0.9989], ["Si", 0.0021, 0.0008, 0.0014], ["Si", 0.1707, 0.3384, 0.0005], ["Si", 0.3359, 0.6696, 0.001], ["Si", 0.329, 0.1681, 0.9988], ["Si", 0.5004, 0.5016, 0.0014], ["Si", 0.6652, 0.8286, 0.0004], ["Si", 0.5046, 0.0057, 0.0], ["Si", 0.6702, 0.3396, 0.9988], ["Si", 0.8382, 0.6722, 0.0007], ["Si", 0.8341, 0.1625, 0.9981], ["C", 0.1701, 0.6704, 0.0136], ["C", 0.3376, 0.0069, 0.0137], ["C", 0.1664, 0.17, 0.0139], ["C", 0.3349, 0.5028, 0.0148], ["C", 0.5026, 0.836, 0.0136], ["C", 0.4994, 0.333, 0.0126], ["C", 0.6687, 0.6661, 0.0144], ["C", 0.8328, 0.9977, 0.0134], ["C", 0.6726, 0.1722, 0.0123], ["C", 0.8364, 0.504, 0.0132], ["C", 0.007, 0.8363, 0.0135], ["C", 0.0001, 0.3352, 0.0114], ["Si", 0.1671, 0.6674, 0.0538], ["Si", 0.3339, 0.0014, 0.0537], ["Si", 0.1669, 0.1673, 0.0541], ["Si", 0.3334, 0.5004, 0.0545], ["Si", 0.5003, 0.8337, 0.0539], ["Si", 0.4997, 0.3325, 0.0535], ["Si", 0.667, 0.6665, 0.0544], ["Si", 0.8329, 0.9997, 0.0538], ["Si", 0.668, 0.1679, 0.0532], ["Si", 0.8339, 0.5005, 0.0536], ["Si", 0.0017, 0.8337, 0.0539], ["Si", 0.9996, 0.3336, 0.053], ["C", 0.1667, 0.5, 0.0674], ["C", 0.3333, 0.8333, 0.0674], ["C", 0.1667, 1.0, 0.0674], ["C", 0.3333, 0.3333, 0.0674], ["C", 0.5, 0.6667, 0.0674], ["C", 0.5, 0.1667, 0.0674], ["C", 0.6667, 0.5, 0.0674], ["C", 0.8333, 0.8333, 0.0674], ["C", 0.6667, 1.0, 0.0674], ["C", 0.8333, 0.3333, 0.0674], ["C", 0.0, 0.6667, 0.0674], ["C", 0.0, 0.1667, 0.0674], ["Si", 0.1667, 0.5, 0.108], ["Si", 0.3333, 0.8333, 0.108], ["Si", 0.1667, 1.0, 0.108], ["Si", 0.3333, 0.3333, 0.108], ["Si", 0.5, 0.6667, 0.108], ["Si", 0.5, 0.1667, 0.108], ["Si", 0.6667, 0.5, 0.108], ["Si", 0.8333, 0.8333, 0.108], ["Si", 0.6667, 1.0, 0.108], ["Si", 0.8333, 0.3333, 0.108], ["Si", 0.0, 0.6667, 0.108], ["Si", 0.0, 0.1667, 0.108], ["C", 0.1667, 0.6667, 0.1215], ["C", 0.3333, 0.0, 0.1215], ["C", 0.1667, 0.1667, 0.1215], ["C", 0.3333, 0.5, 0.1215], ["C", 0.5, 0.8333, 0.1215], ["C", 0.5, 0.3333, 0.1215], ["C", 0.6667, 0.6667, 0.1215], ["C", 0.8333, 0.0, 0.1215], ["C", 0.6667, 0.1667, 0.1215], ["C", 0.8333, 0.5, 0.1215], ["C", 0.0, 0.8333, 0.1215], ["C", 0.0, 0.3333, 0.1215], ["Si", 0.1667, 0.6667, 0.162], ["Si", 0.3333, 0.0, 0.162], ["Si", 0.1667, 0.1667, 0.162], ["Si", 0.3333, 0.5, 0.162], ["Si", 0.5, 0.8333, 0.162], ["Si", 0.5, 0.3333, 0.162], ["Si", 0.6667, 0.6667, 0.162], ["Si", 0.8333, 0.0, 0.162], ["Si", 0.6667, 0.1667, 0.162], ["Si", 0.8333, 0.5, 0.162], ["Si", 0.0, 0.8333, 0.162], ["Si", 0.0, 0.3333, 0.162], ["C", 1.0, 0.5, 0.1753], ["C", 0.1667, 0.8333, 0.1753], ["C", 0.0, 0.0, 0.1753], ["C", 0.1667, 0.3333, 0.1753], ["C", 0.3333, 0.6667, 0.1753], ["C", 0.3333, 0.1667, 0.1753], ["C", 0.5, 0.5, 0.1753], ["C", 0.6667, 0.8333, 0.1753], ["C", 0.5, 1.0, 0.1753], ["C", 0.6667, 0.3333, 0.1753], ["C", 0.8333, 0.6667, 0.1753], ["C", 0.8333, 0.1667, 0.1753], ["Si", 1.0, 0.5, 0.2159], ["Si", 0.1667, 0.8333, 0.2159], ["Si", 0.0, 0.0, 0.2159], ["Si", 0.1667, 0.3333, 0.2159], ["Si", 0.3333, 0.6667, 0.2159], ["Si", 0.3333, 0.1667, 0.2159], ["Si", 0.5, 0.5, 0.2159], ["Si", 0.6667, 0.8333, 0.2159], ["Si", 0.5, 1.0, 0.2159], ["Si", 0.6667, 0.3333, 0.2159], ["Si", 0.8333, 0.6667, 0.2159], ["Si", 0.8333, 0.1667, 0.2159], ["C", 0.1667, 0.6667, 0.2294], ["C", 0.3333, 0.0, 0.2294], ["C", 0.1667, 0.1667, 0.2294], ["C", 0.3333, 0.5, 0.2294], ["C", 0.5, 0.8333, 0.2294], ["C", 0.5, 0.3333, 0.2294], ["C", 0.6667, 0.6667, 0.2294], ["C", 0.8333, 0.0, 0.2294], ["C", 0.6667, 0.1667, 0.2294], ["C", 0.8333, 0.5, 0.2294], ["C", 0.0, 0.8333, 0.2294], ["C", 0.0, 0.3333, 0.2294], ["H", 0.1667, 0.6667, 0.2524], ["H", 0.3333, 0.0, 0.2524], ["H", 0.1667, 0.1667, 0.2524], ["H", 0.3333, 0.5, 0.2524], ["H", 0.5, 0.8333, 0.2524], ["H", 0.5, 0.3333, 0.2524], ["H", 0.6667, 0.6667, 0.2524], ["H", 0.8333, 0.0, 0.2524], ["H", 0.6667, 0.1667, 0.2524], ["H", 0.8333, 0.5, 0.2524], ["H", 0.0, 0.8333, 0.2524], ["H", 0.0, 0.3333, 0.2524], ["O", 0.7994, 0.4918, 0.7128], ["O", 0.8217, 0.6811, 0.6228], ["Ge", 0.6323, 0.4028, 0.7925], ["O", 0.2036, 0.1891, 0.7263], ["O", 0.0615, 0.1845, 0.6681], ["Ge", 0.5475, 0.0919, 0.9052], ["Ge", 0.2066, 0.1663, 0.7634], ["O", 0.0713, 0.7956, 0.7795], ["O", 0.7222, 0.8284, 0.8464], ["O", 0.3127, 0.081, 0.7699], ["Ge", 0.341, 0.5111, 0.95], ["O", 0.9272, 0.7684, 0.6895], ["O", 0.3146, 0.6392, 0.8656], ["O", 0.701, 0.0739, 0.9105], ["Ge", 0.1575, 0.657, 0.6401], ["Ge", 0.894, 0.9879, 0.8437], ["Be", 0.2043, 0.8977, 0.9127], ["Ge", 0.8129, 0.1658, 0.7926], ["O", 0.8305, 0.1416, 0.9632], ["O", 0.5835, 0.9611, 0.6685], ["O", 0.0081, 0.5062, 0.6221], ["O", 0.1406, 0.5003, 0.918], ["O", 0.0931, 0.7386, 0.9117], ["O", 0.3773, 0.9492, 0.9171], ["O", 0.6133, 0.0906, 0.808], ["O", 0.9293, 0.08, 0.8741], ["Ge", 0.6944, 0.4193, 0.9289], ["O", 0.2025, 0.6199, 0.7269], ["Ge", 0.2391, 0.6462, 0.8333], ["O", 0.1642, 0.7232, 0.6747], ["O", 0.8183, 0.0198, 0.7065], ["O", 0.6752, 0.6588, 0.7274], ["Ge", 0.7575, 0.6238, 0.6992], ["O", 0.8298, 0.2452, 0.6693], ["Ge", 0.5234, 0.3367, 0.6476], ["O", 0.0342, 0.0148, 0.6225], ["O", 0.8105, 0.8839, 0.9205], ["O", 0.5338, 0.0475, 0.6229], ["O", 0.6509, 0.806, 0.6222], ["O", 0.1719, 0.0228, 0.9121], ["O", 0.7858, 0.7623, 0.7893], ["Ge", 0.9739, 0.8803, 0.7925], ["O", 0.3361, 0.6593, 0.9656], ["Ge", 0.2217, 0.9004, 0.7576], ["Ge", 0.142, 0.0978, 0.9414], ["Ge", 0.1143, 0.8472, 0.6874], ["O", 0.5165, 0.0745, 0.8667], ["O", 0.5017, 0.3497, 0.7214], ["O", 0.5016, 0.5765, 0.8211], ["O", 0.526, 0.2826, 0.8204], ["Ge", 0.2513, 0.4967, 0.8907], ["O", 0.9176, 0.3527, 0.7962], ["O", 0.4912, 0.5081, 0.9664], ["O", 0.0011, 0.3286, 0.7237], ["Ge", 0.3415, 0.3183, 0.7048], ["O", 0.8733, 0.0778, 0.8139], ["O", 0.0556, 0.5911, 0.8383], ["O", 0.7849, 0.3186, 0.8485], ["Ge", 0.3787, 0.7142, 0.7395], ["O", 0.3935, 0.5268, 0.9144], ["O", 0.3355, 0.8369, 0.8246], ["O", 0.5804, 0.8338, 0.7925], ["O", 0.014, 0.9354, 0.8284], ["Ge", 0.9917, 0.2824, 0.6486], ["Ge", 0.8312, 0.0552, 0.9308], ["Be", 0.0597, 0.1969, 0.889], ["Ge", 0.8977, 0.4546, 0.8236], ["O", 0.3147, 0.4679, 0.707], ["O", 0.1071, 0.4639, 0.6676], ["O", 0.6693, 0.3171, 0.7647], ["O", 0.6561, 0.3475, 0.6217], ["O", 0.3365, 0.1938, 0.6228], ["O", 0.5158, 0.5028, 0.6232], ["O", 0.1951, 0.0133, 0.6705], ["Ge", 0.7376, 0.7292, 0.9425], ["O", 0.3035, 0.1666, 0.9635], ["O", 0.0018, 0.0002, 0.9663], ["O", 0.3126, 0.6651, 0.6239], ["O", 0.0295, 0.1673, 0.923], ["O", 0.6574, 0.8068, 0.9654], ["O", 0.6714, 0.1838, 0.7169], ["Ge", 0.0317, 0.5747, 0.9275], ["O", 0.2011, 0.8898, 0.7214], ["O", 0.2095, 0.8543, 0.9647], ["O", 0.847, 0.1788, 0.6214], ["O", 0.5521, 0.216, 0.669], ["Ge", 0.6493, 0.1349, 0.6539], ["O", 0.8584, 0.4526, 0.9143], ["Ge", 0.6034, 0.1984, 0.8403], ["O", 0.6505, 0.5213, 0.6668], ["Ge", 0.8297, 0.173, 0.7225], ["O", 0.1436, 0.3258, 0.6221], ["O", 0.43, 0.6022, 0.7585], ["O", 0.6756, 0.5725, 0.921], ["Ge", 0.4717, 0.9051, 0.7995], ["O", 0.5036, 0.0028, 0.9657], ["O", 0.6725, 0.3551, 0.9643], ["Ge", 0.146, 0.4636, 0.7043], ["Ge", 0.3736, 0.4954, 0.7925], ["O", 0.2522, 0.5577, 0.8029], ["O", 0.1761, 0.3316, 0.8744], ["O", 0.3538, 0.301, 0.6676], ["Ge", 0.1695, 0.1313, 0.6479], ["O", 0.5223, 0.8239, 0.7189], ["O", 0.1925, 0.3519, 0.9651], ["O", 0.1568, 0.8072, 0.6222], ["O", 0.0091, 0.5292, 0.9644], ["Be", 0.565, 0.5784, 0.7492], ["Ge", 0.6691, 0.6697, 0.641], ["Ge", 0.6571, 0.3331, 0.7269], ["O", 0.5661, 0.2639, 0.9103], ["Be", 0.3613, 0.923, 0.9505], ["O", 0.5355, 0.4726, 0.7753], ["Ge", 0.6532, 0.7464, 0.8138], ["Ge", 0.6545, 0.8887, 0.6916], ["O", 0.7956, 0.5281, 0.8093], ["O", 0.7942, 0.1062, 0.7584], ["O", 0.2465, 0.3125, 0.7858], ["O", 0.3656, 0.8506, 0.7649], ["O", 0.0285, 0.0284, 0.7692], ["O", 0.6825, 0.7549, 0.6755], ["O", 0.8424, 0.6869, 0.9657]]}, "structure_after_r2scan": {"lattice_angstrom": [[9.228, 5.328, 0.0], [-9.228, 5.328, 0.0], [0.0, 0.0, 46.644]], "sites_fractional": [["Si", 0.9987, 0.5004, 0.587], ["Si", 0.1661, 0.8312, 0.5863], ["Si", 0.0007, 0.9982, 0.5875], ["Si", 0.1588, 0.3295, 0.5878], ["Si", 0.3317, 0.6667, 0.5877], ["Si", 0.3279, 0.1632, 0.5871], ["Si", 0.4996, 0.5001, 0.5877], ["Si", 0.6655, 0.8308, 0.5869], ["Si", 0.5063, 0.0043, 0.5888], ["Si", 0.6618, 0.3335, 0.5867], ["Si", 0.8321, 0.6675, 0.5872], ["Si", 0.8317, 0.1676, 0.5874], ["C", 0.1658, 0.6651, 0.5731], ["C", 0.3351, 0.9995, 0.5748], ["C", 0.1639, 0.166, 0.5738], ["C", 0.3305, 0.4979, 0.5756], ["C", 0.4995, 0.8337, 0.5748], ["C", 0.4949, 0.3316, 0.5742], ["C", 0.6651, 0.665, 0.5731], ["C", 0.8331, 0.0002, 0.575], ["C", 0.6676, 0.1693, 0.5738], ["C", 0.8316, 0.4999, 0.5745], ["C", 0.9996, 0.8325, 0.5738], ["C", 0.9966, 0.3331, 0.5739], ["Si", 0.1666, 0.6663, 0.5332], ["Si", 0.3341, 0.9998, 0.5339], ["Si", 0.1662, 0.1666, 0.5335], ["Si", 0.3328, 0.4994, 0.5341], ["Si", 0.4996, 0.8334, 0.5339], ["Si", 0.4986, 0.333, 0.5336], ["Si", 0.6663, 0.6661, 0.5333], ["Si", 0.8335, 0.0002, 0.5339], ["Si", 0.667, 0.1671, 0.5335], ["Si", 0.8332, 0.5, 0.5337], ["Si", 0.9997, 0.8331, 0.5334], ["Si", 0.9991, 0.3332, 0.5335], ["C", 0.1667, 0.5, 0.5202], ["C", 0.3333, 0.8333, 0.5202], ["C", 0.1667, 1.0, 0.5202], ["C", 0.3333, 0.3333, 0.5202], ["C", 0.5, 0.6667, 0.5202], ["C", 0.5, 0.1667, 0.5202], ["C", 0.6667, 0.5, 0.5202], ["C", 0.8333, 0.8333, 0.5202], ["C", 0.6667, 1.0, 0.5202], ["C", 0.8333, 0.3333, 0.5202], ["C", 0.0, 0.6667, 0.5202], ["C", 0.0, 0.1667, 0.5202], ["Si", 0.1667, 0.5, 0.4796], ["Si", 0.3333, 0.8333, 0.4796], ["Si", 0.1667, 1.0, 0.4796], ["Si", 0.3333, 0.3333, 0.4796], ["Si", 0.5, 0.6667, 0.4796], ["Si", 0.5, 0.1667, 0.4796], ["Si", 0.6667, 0.5, 0.4796], ["Si", 0.8333, 0.8333, 0.4796], ["Si", 0.6667, 1.0, 0.4796], ["Si", 0.8333, 0.3333, 0.4796], ["Si", 0.0, 0.6667, 0.4796], ["Si", 0.0, 0.1667, 0.4796], ["C", 0.1667, 0.6667, 0.466], ["C", 0.3333, 0.0, 0.466], ["C", 0.1667, 0.1667, 0.466], ["C", 0.3333, 0.5, 0.466], ["C", 0.5, 0.8333, 0.466], ["C", 0.5, 0.3333, 0.466], ["C", 0.6667, 0.6667, 0.466], ["C", 0.8333, 0.0, 0.466], ["C", 0.6667, 0.1667, 0.466], ["C", 0.8333, 0.5, 0.466], ["C", 0.0, 0.8333, 0.466], ["C", 0.0, 0.3333, 0.466], ["Si", 0.1667, 0.6667, 0.4256], ["Si", 0.3333, 0.0, 0.4256], ["Si", 0.1667, 0.1667, 0.4256], ["Si", 0.3333, 0.5, 0.4256], ["Si", 0.5, 0.8333, 0.4256], ["Si", 0.5, 0.3333, 0.4256], ["Si", 0.6667, 0.6667, 0.4256], ["Si", 0.8333, 0.0, 0.4256], ["Si", 0.6667, 0.1667, 0.4256], ["Si", 0.8333, 0.5, 0.4256], ["Si", 0.0, 0.8333, 0.4256], ["Si", 0.0, 0.3333, 0.4256], ["C", 1.0, 0.5, 0.4122], ["C", 0.1667, 0.8333, 0.4122], ["C", 0.0, 0.0, 0.4122], ["C", 0.1667, 0.3333, 0.4122], ["C", 0.3333, 0.6667, 0.4122], ["C", 0.3333, 0.1667, 0.4122], ["C", 0.5, 0.5, 0.4122], ["C", 0.6667, 0.8333, 0.4122], ["C", 0.5, 1.0, 0.4122], ["C", 0.6667, 0.3333, 0.4122], ["C", 0.8333, 0.6667, 0.4122], ["C", 0.8333, 0.1667, 0.4122], ["Si", 1.0, 0.5, 0.3716], ["Si", 0.1667, 0.8333, 0.3716], ["Si", 0.0, 0.0, 0.3716], ["Si", 0.1667, 0.3333, 0.3716], ["Si", 0.3333, 0.6667, 0.3716], ["Si", 0.3333, 0.1667, 0.3716], ["Si", 0.5, 0.5, 0.3716], ["Si", 0.6667, 0.8333, 0.3716], ["Si", 0.5, 1.0, 0.3716], ["Si", 0.6667, 0.3333, 0.3716], ["Si", 0.8333, 0.6667, 0.3716], ["Si", 0.8333, 0.1667, 0.3716], ["C", 0.1667, 0.6667, 0.3581], ["C", 0.3333, 0.0, 0.3581], ["C", 0.1667, 0.1667, 0.3581], ["C", 0.3333, 0.5, 0.3581], ["C", 0.5, 0.8333, 0.3581], ["C", 0.5, 0.3333, 0.3581], ["C", 0.6667, 0.6667, 0.3581], ["C", 0.8333, 0.0, 0.3581], ["C", 0.6667, 0.1667, 0.3581], ["C", 0.8333, 0.5, 0.3581], ["C", 0.0, 0.8333, 0.3581], ["C", 0.0, 0.3333, 0.3581], ["H", 0.1667, 0.6667, 0.3351], ["H", 0.3333, 0.0, 0.3351], ["H", 0.1667, 0.1667, 0.3351], ["H", 0.3333, 0.5, 0.3351], ["H", 0.5, 0.8333, 0.3351], ["H", 0.5, 0.3333, 0.3351], ["H", 0.6667, 0.6667, 0.3351], ["H", 0.8333, 0.0, 0.3351], ["H", 0.6667, 0.1667, 0.3351], ["H", 0.8333, 0.5, 0.3351], ["H", 0.0, 0.8333, 0.3351], ["H", 0.0, 0.3333, 0.3351], ["Si", 0.0021, 0.505, 0.9986], ["Si", 0.1751, 0.837, 0.9991], ["Si", 0.9998, 0.9981, 0.0018], ["Si", 0.168, 0.3346, 0.0009], ["Si", 0.3339, 0.6666, 0.0009], ["Si", 0.3276, 0.1656, 0.9991], ["Si", 0.5001, 0.4998, 0.002], ["Si", 0.6639, 0.827, 0.0007], ["Si", 0.5031, 0.0031, 0.0001], ["Si", 0.668, 0.3366, 0.9989], ["Si", 0.8362, 0.6693, 0.0009], ["Si", 0.8326, 0.1606, 0.9985], ["C", 0.1682, 0.6677, 0.0133], ["C", 0.3362, 0.0044, 0.0136], ["C", 0.1647, 0.1671, 0.0141], ["C", 0.3335, 0.5004, 0.0147], ["C", 0.5007, 0.8337, 0.0135], ["C", 0.4983, 0.331, 0.0126], ["C", 0.6678, 0.6647, 0.0146], ["C", 0.8313, 0.996, 0.0135], ["C", 0.6707, 0.1698, 0.0123], ["C", 0.8347, 0.5014, 0.013], ["C", 0.005, 0.8338, 0.0134], ["C", 0.9987, 0.3333, 0.0115], ["Si", 0.1668, 0.667, 0.0537], ["Si", 0.3337, 0.001, 0.0537], ["Si", 0.1665, 0.1667, 0.0542], ["Si", 0.3331, 0.5001, 0.0546], ["Si", 0.4999, 0.8333, 0.0539], ["Si", 0.4994, 0.3321, 0.0536], ["Si", 0.6669, 0.6663, 0.0545], ["Si", 0.8326, 0.9993, 0.054], ["Si", 0.6676, 0.1675, 0.0533], ["Si", 0.8336, 0.5001, 0.0536], ["Si", 0.0014, 0.8332, 0.0539], ["Si", 0.9992, 0.3332, 0.0532], ["C", 0.1667, 0.5, 0.0674], ["C", 0.3333, 0.8333, 0.0674], ["C", 0.1667, 1.0, 0.0674], ["C", 0.3333, 0.3333, 0.0674], ["C", 0.5, 0.6667, 0.0674], ["C", 0.5, 0.1667, 0.0674], ["C", 0.6667, 0.5, 0.0674], ["C", 0.8333, 0.8333, 0.0674], ["C", 0.6667, 1.0, 0.0674], ["C", 0.8333, 0.3333, 0.0674], ["C", 0.0, 0.6667, 0.0674], ["C", 0.0, 0.1667, 0.0674], ["Si", 0.1667, 0.5, 0.108], ["Si", 0.3333, 0.8333, 0.108], ["Si", 0.1667, 1.0, 0.108], ["Si", 0.3333, 0.3333, 0.108], ["Si", 0.5, 0.6667, 0.108], ["Si", 0.5, 0.1667, 0.108], ["Si", 0.6667, 0.5, 0.108], ["Si", 0.8333, 0.8333, 0.108], ["Si", 0.6667, 1.0, 0.108], ["Si", 0.8333, 0.3333, 0.108], ["Si", 0.0, 0.6667, 0.108], ["Si", 0.0, 0.1667, 0.108], ["C", 0.1667, 0.6667, 0.1215], ["C", 0.3333, 0.0, 0.1215], ["C", 0.1667, 0.1667, 0.1215], ["C", 0.3333, 0.5, 0.1215], ["C", 0.5, 0.8333, 0.1215], ["C", 0.5, 0.3333, 0.1215], ["C", 0.6667, 0.6667, 0.1215], ["C", 0.8333, 0.0, 0.1215], ["C", 0.6667, 0.1667, 0.1215], ["C", 0.8333, 0.5, 0.1215], ["C", 0.0, 0.8333, 0.1215], ["C", 0.0, 0.3333, 0.1215], ["Si", 0.1667, 0.6667, 0.162], ["Si", 0.3333, 0.0, 0.162], ["Si", 0.1667, 0.1667, 0.162], ["Si", 0.3333, 0.5, 0.162], ["Si", 0.5, 0.8333, 0.162], ["Si", 0.5, 0.3333, 0.162], ["Si", 0.6667, 0.6667, 0.162], ["Si", 0.8333, 0.0, 0.162], ["Si", 0.6667, 0.1667, 0.162], ["Si", 0.8333, 0.5, 0.162], ["Si", 0.0, 0.8333, 0.162], ["Si", 0.0, 0.3333, 0.162], ["C", 1.0, 0.5, 0.1753], ["C", 0.1667, 0.8333, 0.1753], ["C", 0.0, 0.0, 0.1753], ["C", 0.1667, 0.3333, 0.1753], ["C", 0.3333, 0.6667, 0.1753], ["C", 0.3333, 0.1667, 0.1753], ["C", 0.5, 0.5, 0.1753], ["C", 0.6667, 0.8333, 0.1753], ["C", 0.5, 1.0, 0.1753], ["C", 0.6667, 0.3333, 0.1753], ["C", 0.8333, 0.6667, 0.1753], ["C", 0.8333, 0.1667, 0.1753], ["Si", 1.0, 0.5, 0.2159], ["Si", 0.1667, 0.8333, 0.2159], ["Si", 0.0, 0.0, 0.2159], ["Si", 0.1667, 0.3333, 0.2159], ["Si", 0.3333, 0.6667, 0.2159], ["Si", 0.3333, 0.1667, 0.2159], ["Si", 0.5, 0.5, 0.2159], ["Si", 0.6667, 0.8333, 0.2159], ["Si", 0.5, 1.0, 0.2159], ["Si", 0.6667, 0.3333, 0.2159], ["Si", 0.8333, 0.6667, 0.2159], ["Si", 0.8333, 0.1667, 0.2159], ["C", 0.1667, 0.6667, 0.2294], ["C", 0.3333, 0.0, 0.2294], ["C", 0.1667, 0.1667, 0.2294], ["C", 0.3333, 0.5, 0.2294], ["C", 0.5, 0.8333, 0.2294], ["C", 0.5, 0.3333, 0.2294], ["C", 0.6667, 0.6667, 0.2294], ["C", 0.8333, 0.0, 0.2294], ["C", 0.6667, 0.1667, 0.2294], ["C", 0.8333, 0.5, 0.2294], ["C", 0.0, 0.8333, 0.2294], ["C", 0.0, 0.3333, 0.2294], ["H", 0.1667, 0.6667, 0.2524], ["H", 0.3333, 0.0, 0.2524], ["H", 0.1667, 0.1667, 0.2524], ["H", 0.3333, 0.5, 0.2524], ["H", 0.5, 0.8333, 0.2524], ["H", 0.5, 0.3333, 0.2524], ["H", 0.6667, 0.6667, 0.2524], ["H", 0.8333, 0.0, 0.2524], ["H", 0.6667, 0.1667, 0.2524], ["H", 0.8333, 0.5, 0.2524], ["H", 0.0, 0.8333, 0.2524], ["H", 0.0, 0.3333, 0.2524], ["O", 0.8179, 0.4468, 0.7172], ["O", 0.8235, 0.6734, 0.6225], ["Ge", 0.6393, 0.3571, 0.7921], ["O", 0.2228, 0.1384, 0.7256], ["O", 0.1103, 0.1678, 0.6687], ["Ge", 0.5449, 0.079, 0.9064], ["Ge", 0.2184, 0.1227, 0.7629], ["O", 0.0771, 0.7508, 0.7792], ["O", 0.7355, 0.7793, 0.8474], ["O", 0.3212, 0.0357, 0.7713], ["Ge", 0.339, 0.5026, 0.9511], ["O", 0.9378, 0.7368, 0.6953], ["O", 0.3215, 0.6093, 0.8654], ["O", 0.7005, 0.0637, 0.9109], ["Ge", 0.1643, 0.6665, 0.6369], ["Ge", 0.9042, 0.9425, 0.844], ["Be", 0.1999, 0.8896, 0.9138], ["Ge", 0.821, 0.1151, 0.7916], ["O", 0.8292, 0.1388, 0.9635], ["O", 0.59, 0.9251, 0.668], ["O", 0.0112, 0.5126, 0.6226], ["O", 0.1273, 0.4868, 0.9164], ["O", 0.0895, 0.7305, 0.9115], ["O", 0.3728, 0.9386, 0.9177], ["O", 0.6183, 0.0455, 0.809], ["O", 0.9394, 0.0429, 0.873], ["Ge", 0.6867, 0.4097, 0.929], ["O", 0.2043, 0.5628, 0.7296], ["Ge", 0.2447, 0.6048, 0.8327], ["O", 0.1657, 0.6924, 0.6735], ["O", 0.8139, 0.9496, 0.7088], ["O", 0.6788, 0.6108, 0.7263], ["Ge", 0.777, 0.5752, 0.7019], ["O", 0.854, 0.1672, 0.6744], ["Ge", 0.5792, 0.3224, 0.655], ["O", 0.0116, 0.9954, 0.6227], ["O", 0.8046, 0.8731, 0.9208], ["O", 0.5364, 0.0244, 0.6231], ["O", 0.6681, 0.8173, 0.6217], ["O", 0.1695, 0.0164, 0.9128], ["O", 0.7921, 0.7172, 0.7891], ["Ge", 0.9803, 0.8365, 0.7922], ["O", 0.3331, 0.6527, 0.9652], ["Ge", 0.232, 0.8565, 0.7586], ["Ge", 0.1394, 0.0912, 0.9423], ["Ge", 0.1222, 0.8124, 0.69], ["O", 0.5124, 0.0471, 0.8679], ["O", 0.5166, 0.2944, 0.7224], ["O", 0.5122, 0.5301, 0.8211], ["O", 0.5311, 0.2417, 0.8201], ["Ge", 0.2389, 0.4708, 0.8914], ["O", 0.9295, 0.3007, 0.7969], ["O", 0.4929, 0.5072, 0.9667], ["O", 0.0177, 0.2635, 0.7269], ["Ge", 0.3619, 0.2732, 0.7046], ["O", 0.8708, 0.0186, 0.8132], ["O", 0.0605, 0.545, 0.8372], ["O", 0.7898, 0.2733, 0.8481], ["Ge", 0.3829, 0.6678, 0.7402], ["O", 0.3781, 0.4993, 0.9153], ["O", 0.3365, 0.7945, 0.8236], ["O", 0.5859, 0.7881, 0.7944], ["O", 0.0238, 0.8912, 0.828], ["Ge", 0.0181, 0.2539, 0.653], ["Ge", 0.8267, 0.043, 0.9326], ["Be", 0.0554, 0.1691, 0.8889], ["Ge", 0.9043, 0.4048, 0.823], ["O", 0.3269, 0.417, 0.7091], ["O", 0.1069, 0.4214, 0.6729], ["O", 0.6748, 0.2624, 0.7661], ["O", 0.6531, 0.338, 0.6214], ["O", 0.3154, 0.1532, 0.6224], ["O", 0.5181, 0.5119, 0.6234], ["O", 0.1975, 0.9756, 0.672], ["Ge", 0.73, 0.7191, 0.943], ["O", 0.3013, 0.1621, 0.9637], ["O", 0.9971, 0.9959, 0.9665], ["O", 0.3171, 0.6665, 0.6231], ["O", 0.0225, 0.1537, 0.9226], ["O", 0.6573, 0.8058, 0.9656], ["O", 0.6838, 0.1323, 0.7184], ["Ge", 0.0249, 0.5658, 0.9273], ["O", 0.2212, 0.8455, 0.7221], ["O", 0.2054, 0.8503, 0.9647], ["O", 0.8343, 0.1734, 0.6237], ["O", 0.6205, 0.1996, 0.67], ["Ge", 0.6786, 0.0936, 0.6506], ["O", 0.851, 0.4475, 0.914], ["Ge", 0.607, 0.158, 0.8404], ["O", 0.6962, 0.4972, 0.6685], ["Ge", 0.8421, 0.1187, 0.72], ["O", 0.1352, 0.3158, 0.6225], ["O", 0.4454, 0.5662, 0.7593], ["O", 0.6667, 0.5626, 0.9211], ["Ge", 0.4799, 0.8628, 0.8003], ["O", 0.501, 0.9992, 0.9657], ["O", 0.6664, 0.3465, 0.9641], ["Ge", 0.1554, 0.4072, 0.7077], ["Ge", 0.3845, 0.4531, 0.7925], ["O", 0.2633, 0.5152, 0.803], ["O", 0.1621, 0.3084, 0.8741], ["O", 0.4056, 0.2759, 0.6686], ["Ge", 0.1642, 0.0728, 0.6457], ["O", 0.5089, 0.7768, 0.7165], ["O", 0.1888, 0.3448, 0.9654], ["O", 0.162, 0.8172, 0.6215], ["O", 0.0061, 0.5222, 0.964], ["Be", 0.5791, 0.5422, 0.7501], ["Ge", 0.6702, 0.6681, 0.638], ["Ge", 0.6722, 0.2811, 0.7284], ["O", 0.5632, 0.2515, 0.9098], ["Be", 0.3574, 0.9168, 0.9512], ["O", 0.5457, 0.4293, 0.7746], ["Ge", 0.6627, 0.702, 0.8148], ["Ge", 0.6504, 0.8427, 0.6913], ["O", 0.8052, 0.4804, 0.8081], ["O", 0.7992, 0.0539, 0.7578], ["O", 0.2584, 0.2702, 0.785], ["O", 0.3736, 0.8052, 0.7655], ["O", 0.0397, 0.9855, 0.7688], ["O", 0.6649, 0.7058, 0.6742], ["O", 0.8373, 0.6793, 0.9657]]}, "definitions": "The barrier for holes is the channel's valence edge less the insulator's, and that for electrons is the insulator's conduction edge less the channel's. By our own rule, the glass's valence edge passes over one filled level for every 20 anions, which in oxides usually puts it 0.2 to 0.7 eV under the highest, and with nitrogen can put it further. Its conduction edge passes over up to as many empty levels that are spread over fewer than ten atoms.", "run_times": ["r²SCAN and HSE06 on the channel's crystal (8 atoms): 8 s on 16 vCPUs (Intel Xeon).", "melt, quench and vibrations of the glass with PET-MAD, 6 runs (116 atoms): 1,809 to 2,325 s each on 4 vCPUs (AMD EPYC).", "r²SCAN relaxation of the glass in the DFT code, 6 runs (116 atoms): 219 to 314 s each on 16 vCPUs (Intel Xeon).", "levels of the glass in the DFT code, once with HSE06 and twice with dielectric-dependent PBE0, 6 runs (116 atoms): 659 to 885 s each on 16 vCPUs (Intel Xeon).", "melt and quench of the insulator on the channel with PET-MAD, 10 runs (290 atoms): 840 to 2,121 s each on 16 vCPUs (AMD EPYC, Intel Xeon).", "r²SCAN relaxation of the stack in the DFT code, 10 runs (386 atoms): 261 to 732 s each on 16 vCPUs (Intel Xeon)."]}